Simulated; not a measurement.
{"formula": "SrGa2O4", "space_group": "P2_1/c", "property": "surface energy and band edges", "of": {"face": "(1 0 -1)", "termination": "2 O, with half a plane of Sr at 0.16 Å and O at 1.39 Å beneath it as cut"}, "method": {"name": "r²SCAN on a slab", "program": "dft"}, "notes": ["The cut isn't flat, but goes round some atoms.", "The cut breaks 10.3 Sr–O (2.49 to 3.09 Å) and 4.1 Ga–O (1.82 to 1.84 Å) bonds per nm², for the two new faces together.", "The slab is bare and stoichiometric. A learned potential (PET-OMat) chose its cut and starting positions, from which r²SCAN relaxed it, with its middle held.", "The remaining notes are on the crystal's structure and ground state.", "The gap in r²SCAN is typically 20 to 30% too narrow, by our tests."], "caution": "Some of these results are doubtful; see the notes after them.", "values": {"surface_energy_J_per_m2": null, "ionisation_energy_eV": null, "electron_affinity_eV": null}, "structure": {"cell": {"a": 8.119, "b": 10.752, "c": 12.002, "beta": 131.05}, "sites": [["Sr", "4e", 0.2035, 0.1532, 0.1994], ["Sr", "4e", 0.2208, 0.6089, 0.2256], ["Ga", "4e", 0.1683, 0.1144, 0.905], ["Ga", "4e", 0.2585, 0.6142, 0.9296], ["Ga", "4e", 0.3486, 0.1371, 0.5677], ["Ga", "4e", 0.4025, 0.6348, 0.593], ["O", "4e", 0.0829, 0.5353, 0.7498], ["O", "4e", 0.1056, 0.2413, 0.4542], ["O", "4e", 0.1852, 0.7164, 0.4163], ["O", "4e", 0.2449, 0.5197, 0.0524], ["O", "4e", 0.3165, 0.0266, 0.0794], ["O", "4e", 0.3144, 0.1165, 0.8355], ["O", "4e", 0.4524, 0.135, 0.472], ["O", "4e", 0.4637, 0.7176, 0.7516]], "relaxed_in": "r²SCAN", "starting_structure": "a calculated one from the Materials Project", "slab": {"atoms": 168, "thickness_A": 24.3, "surface_cell": {"a": 9.05, "b": 10.75, "gamma": 90.0}}}, "ground_state": {"method": "r²SCAN", "program": "dft", "energy_above_hull_meV_per_atom": 0, "magnetic_order": "none"}, "notes_on_the_results": {"notes": ["More than 3.5 Å below the face, neighbouring atoms move 0.5 Å against each other as the slab relaxes, so it may no longer be a piece of this crystal. So its figures are unreliable, and none is given as a value."], "on_the_method": {"known_error": "None applies, since it gives no value."}}, "run_times": {"this_property": ["The learned potential PET-OMat, first guess at the structure, which DFT may not use (56 atoms): 14 s on 4 vCPUs (Intel Xeon).", "The learned potential PET-OMat, screening and relaxations of candidate slabs, 4 runs: from 2.3 min (at most 128 atoms, 1 face) to 11 min (at most 128 atoms, 9 faces) on 16 vCPUs, summing to 23 min.", "r²SCAN relaxation in a fixed cell, 10 runs (4 k-points, cell with vacuum): from 30 s (56 atoms, 7 steps) to 3.4 min (168 atoms, 7 steps) on 16 vCPUs (AMD EPYC), summing to 20 min.", "r²SCAN single point, 17 runs: from 17 s (56 atoms, 3×3×3 k-mesh) to 1.8 min (112 atoms, 9 k-points, cell with vacuum) on 16 vCPUs, summing to 15 min.", "r²SCAN single point with band energies, 6 runs: from 19 s (56 atoms, 12 k-points, bands at 1 k-point) to 5.7 min (168 atoms, 6 k-points, bands at 14 k-points, cell with vacuum) on 16 vCPUs (AMD EPYC), summing to 21 min.", "r²SCAN single point with band energies (56 atoms, 8 k-points, bands at 1 k-point): 35 s on 4 vCPUs (AMD EPYC).", "HSE06 single point with band energies (56 atoms, 8 k-points, bands at 2 k-points): 54 s on 32 vCPUs (AMD EPYC).", "HSE06 single point, 2 runs (112 atoms, cell with vacuum): 42 min (4 k-points) and 72 min (2 k-points) on 32 vCPUs.", "HSE06 single point, 2 runs (56 atoms, 4 k-points, cell with vacuum): 19 min each on 16 vCPUs (AMD EPYC).", "Together these used 93 vCPU-hours.", "These runs were for 5 cuts of its faces together."]}}